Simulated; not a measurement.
{"formula": "C4H4BrCsN2O3", "space_group": "P2_1/c", "property": "spin–orbit splittings at the band edges", "method": {"name": "r²SCAN with spin–orbit coupling", "program": "dft", "known_error": "In our tests on 11 semiconductors with no atom heavier than tellurium, r²SCAN's split-off energies were typically 5% under the measured ones (in Carrier and Wei, arXiv:cond-mat/0403409), while its gaps are usually too narrow, and its spin splittings have had only one test against measurement (Sakano et al., arXiv:1205.3005)."}, "notes": ["The bands, and so the gap, were made self-consistent with spin–orbit coupling, with no atom moved.", "The crystal has an inversion, which with time reversal keeps every level twofold, so no band's spins are split.", "Coordinates of k are in the reciprocal axes of the conventional cell.", "The remaining notes are on the crystal's structure and ground state.", "The gap in r²SCAN+rVV10 is typically 20 to 30% too narrow, by our tests."], "values": {"r²SCAN_gap_without_the_coupling_eV": 3.52, "r²SCAN_gap_with_the_coupling_eV": 3.42, "valence_top_at": "zone-boundary point k = (0.5, 0, −1)", "conduction_bottom_at": "Γ", "valence_spin_splitting_meV": 0, "valence_spin_splitting_coefficient_α_eV_Å": 0, "conduction_spin_splitting_meV": 0, "conduction_spin_splitting_coefficient_α_eV_Å": 0}, "structure": {"cell": {"a": 8.974, "b": 9.06, "c": 13.546, "beta": 131.85}, "sites": [["Cs", "4e", 0.1399, 0.1088, 0.3651], ["C", "4e", 0.233, 0.6356, 0.6608], ["C", "4e", 0.3432, 0.7296, 0.1762], ["C", "4e", 0.3399, 0.5116, 0.5573], ["C", "4e", 0.3995, 0.7234, 0.0943], ["O", "4e", 0.1416, 0.6288, 0.6981], ["O", "4e", 0.3641, 0.1045, 0.0226], ["O", "4e", 0.4548, 0.6109, 0.0779], ["N", "4e", 0.2517, 0.5135, 0.6095], ["N", "4e", 0.3962, 0.6444, 0.5429], ["H", "4e", 0.2002, 0.0871, 0.1128], ["H", "4e", 0.2641, 0.6289, 0.1621], ["H", "4e", 0.4861, 0.7313, 0.2799], ["H", "4e", 0.4683, 0.6382, 0.5079], ["Br", "4e", 0.126, 0.1801, 0.6315]], "relaxed_in": "r²SCAN+rVV10", "starting_structure": "a measured one from the Crystallography Open Database"}, "ground_state": {"method": "r²SCAN+rVV10", "program": "dft", "energy_above_hull_meV_per_atom": 86, "magnetic_order": "none"}, "notes_on_the_results": {"notes": ["Without the coupling, neither edge is a threefold level that lies clear of the other bands, so no split-off energy is given."]}, "run_times": {"this_property": ["r²SCAN single point, 2 runs (60 atoms): 9 s (12 k-points) and 20 s (54 k-points) on 16 vCPUs (AMD EPYC).", "r²SCAN single point with band energies, 3 runs (60 atoms, 12 k-points): from 13 s (bands at 9 k-points) to 40 s (bands at 59 k-points) on 16 vCPUs (AMD EPYC), summing to 72 s.", "r²SCAN+SOC single point with band energies (60 atoms, 12 k-points, with a search for the band edges over many further k-points): 47 s on 16 vCPUs (AMD EPYC).", "Together these used 39 vCPU-minutes."]}}